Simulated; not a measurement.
{"formula": "Ca2TiReO6", "space_group": "P2_1/m", "property": "electric field gradients and quadrupole couplings", "method": {"name": "r²SCAN+U (U = 1.4 eV on Ti)", "program": "dft", "known_error": "In our tests on 74 crystals, none a known magnet or with a U, 83 quadrupole couplings lay typically 10% from the measured ones, but small ones can be far off, and in four salts with nearly degenerate d orbitals Fe's Mössbauer splittings were mostly 1.6 to 3 times too large."}, "notes": ["The gradients are for atoms at rest. Vzz is the tensor's principal value of largest size. A coupling is the size of eQVzz/h, for the isotope's tabulated quadrupole moment Q (Stone, IAEA, INDC(NDS)-0833, 2021). A site's number counts its element's sites in the structure's order. The gradients are calculated with harder PAW data than usual, which can change the gradients at elements other than Re by about a tenth.", "Spin–orbit coupling is left out, which can move the gradients at and beside Re. In our tests it moved some heavy elements' by next to nothing, and Bi's in Bi₂Se₃ by over half.", "The gradients are those of the magnetic state, whose order, uneven filling of the orbitals or slight distortion can give a site a gradient or an asymmetry that the structure's symmetry forbids. Where it makes a site's atoms differ, the largest is given. An NQR line leaves out the hyperfine field of that order, which would split it.", "The remaining notes are on the crystal's structure and ground state.", "With spin–orbit coupling a gap in r²SCAN+U is usually too narrow, so it needn't be nearer the real one than the gap without.", "The magnetic orders were compared without spin–orbit coupling, which is strong on Re, and can change which is lowest.", "r²SCAN+U can choose the wrong magnetic order, or give one to a crystal that really has none."], "caution": "The crystal's structure or ground state is in some doubt; see the notes after the results.", "structure": {"cell": {"a": 5.397, "b": 7.688, "c": 5.521, "beta": 89.99}, "sites": [["Ca", "2e", 0.0119, 0.25, 0.5499], ["Ca", "2e", 0.4916, 0.25, 0.0454], ["Ti", "2a", 0, 0, 0], ["Re", "2d", 0.5, 0, 0.5], ["O", "2e", 0.5814, 0.25, 0.4796], ["O", "2e", 0.9192, 0.25, 0.9769], ["O", "4f", 0.2011, 0.0429, 0.291], ["O", "4f", 0.2929, 0.0422, 0.7966]], "relaxed_in": "r²SCAN+U (U = 1.4 eV on Ti)", "starting_structure": "a calculated one from the Open Quantum Materials Database"}, "values": {"sites": {"Ca1": {"Vzz_1e21_V_per_m2": -2.21, "asymmetry": 0.5, "isotope": "43Ca", "quadrupole_coupling_size_MHz": 2.18, "highest_NQR_line_MHz": 0.455}, "Ca2": {"Vzz_1e21_V_per_m2": -2.04, "asymmetry": 0.56, "isotope": "43Ca", "quadrupole_coupling_size_MHz": 2.01, "highest_NQR_line_MHz": 0.417}, "Ti": {"Vzz_1e21_V_per_m2": -0.79, "asymmetry": 0.42, "isotope": "49Ti", "quadrupole_coupling_size_MHz": 4.7, "highest_NQR_line_MHz": 0.988}, "Re": {"Vzz_1e21_V_per_m2": -3.78, "asymmetry": 0.2, "Vzz_axis": "at 18° to its shortest bond (to O)", "isotope": "187Re", "quadrupole_coupling_size_MHz": 177, "highest_NQR_line_MHz": 52.7}, "O1": {"Vzz_1e21_V_per_m2": 6.07, "asymmetry": 0.09, "isotope": "17O", "quadrupole_coupling_size_MHz": 3.76, "highest_NQR_line_MHz": 1.13}, "O2": {"Vzz_1e21_V_per_m2": 2.06, "asymmetry": 0.22, "isotope": "17O", "quadrupole_coupling_size_MHz": 1.27, "highest_NQR_line_MHz": 0.379}, "O3": {"Vzz_1e21_V_per_m2": 4.74, "asymmetry": 0.32, "isotope": "17O", "quadrupole_coupling_size_MHz": 2.93, "highest_NQR_line_MHz": 0.862}, "O4": {"Vzz_1e21_V_per_m2": 4.68, "asymmetry": 0.4, "isotope": "17O", "quadrupole_coupling_size_MHz": 2.89, "highest_NQR_line_MHz": 0.843}}}, "ground_state": {"method": "r²SCAN+U", "program": "dft", "energy_above_hull_meV_per_atom": 17, "magnetic_order": "antiferromagnetic"}, "notes_on_the_results": {"notes": ["By Löwdin's projections, Re's d orbitals hold 5.01 electrons, and dxy + dx²−y² − (dxz + dyz)/2 − dz² is −0.01, with z along the axis of Vzz. These counts move charge from anions to cations, so they compare only between sites with like neighbours, and to about 0.03 electron. A positive imbalance makes Vzz more positive, but uneven p orbitals, which aren't counted, often outweigh it.", "The remaining notes are on the crystal's structure and ground state.", "The ground state's band edges weren't searched for again with spin–orbit coupling, so its gap with that may be too wide.", "The crystal has moments on Re, which has no U, and in our tests on such compounds the gap in r²SCAN+U was typically a third of HSE06's."]}, "run_times": {"this_property": ["r²SCAN+U single point with electric field gradients (40 atoms, 90 k-points, spin-polarised, 800 eV cutoff): 2.4 min on 16 vCPUs (Intel Xeon).", "r²SCAN+U single point (40 atoms, 90 k-points, spin-polarised): 47 s on 16 vCPUs (Intel Xeon).", "Together these used 51 vCPU-minutes."]}}